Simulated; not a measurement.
{"formula": "SnS", "space_group": "Pnma", "property": "sound speeds, the Debye temperature, and rough estimates of the thermal conductivity", "method": {"name": "Christoffel's equation for sound, starting from the crystal as relaxed in BEEF-vdW", "program": "VASP 6.6.1", "run_in": "BEEF-vdW", "by_quantity": ["Debye temperature, longitudinal speed of sound, transverse speed of sound: BEEF-vdW, from the elastic constants"], "in_general": "The elastic constants, from strained cells in the ground state's own method, give the speeds and the Debye temperature. Cahill's model gives the conductivity of a glass, and Slack's formula a rough one for the crystal, with no scattering calculated and the anharmonicity guessed from Poisson's ratio. In our test on 51 measured crystals, with r²SCAN's elastic constants, Slack's was typically off by a factor of 2.6, either way. The ground state's own program gives the stresses. Our own scripts fit the elastic constants to them, and apply the published formulas."}, "values": {"longitudinal_sound_speed_of_a_polycrystal_in_km/s": 2.93, "shear_sound_speed_of_a_polycrystal_in_km/s": 1.75, "Debye_mean_of_the_sound_speeds_in_km/s": 1.89, "highest_sound_speed_in_any_direction_in_km/s": 3.8, "lowest_sound_speed_in_any_direction_in_km/s": 1.24, "acoustic_impedance_of_a_polycrystal_in_MRayl": 13.5, "Debye_temperature_from_the_elastic_constants_in_K": 188, "least_lattice_thermal_conductivity_at_300_K_by_Cahill's_model_in_W/(m_K)": 0.39, "lattice_thermal_conductivity_at_300_K_by_Slack's_formula_in_W/(m_K)": 2.2}, "structure": {"cell": {"a": 11.721, "b": 4.036, "c": 4.585}, "sites": [["Sn", "4c", 0.1247, 0.25, 0.1439], ["S", "4c", 0.3472, 0.25, 0.0249]], "relaxed_in": "BEEF-vdW", "starting_structure": "a measured one from the Crystallography Open Database"}, "notes_on_the_results": {"notes": ["Sound, from the elastic constants by VASP's BEEF-vdW: in a polycrystal 2.93 km/s lengthwise and 1.75 in shear, from a bulk modulus of 20.7 GPa, a shear modulus of 14.2 GPa and a density of 4.62 g/cm³. Its acoustic impedance is 13.5 MRayl.", "The three waves' speeds in km/s are 2.58, 1.78 and 1.73 along a; 3.73, 2.37 and 1.73 along b; 2.37, 2.36 and 1.78 along c. Over all directions they range from 1.24 to 3.80.", "Debye temperature: 188 K, from a mean speed of 1.89 km/s, which is over the single crystal's directions and weights the slowest waves most.", "Cahill's model gives 0.39 W/(m K) at 300 K for the conductivity that its lattice would have as a glass, which is roughly the least that it could have.", "Slack's formula gives 2.2 W/(m K) at 300 K, for 8 atoms in the primitive cell and a Grüneisen parameter of 1.37, which is only guessed from Poisson's ratio, 0.22. No scattering of phonons was calculated."]}, "run_times": {"this_calculation": ["The learned potential PET-OMat, finite-difference Hessian to precondition DFT's relaxation, 7 runs (8 atoms): 9 to 12 s each on 4 vCPUs (Intel Xeon), summing to 71 s.", "VASP, BEEF-vdW relaxation in a fixed cell for the elastic constants, 7 runs (8 atoms, 80 k-points): from 1.9 min (2 steps) to 6.2 min (4 steps) on 16 vCPUs, summing to 28 min.", "Together these used 7.5 vCPU-hours."]}}